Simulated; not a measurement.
{"formula": "Ba6Mg11F34", "space_group": "P-1", "property": "lattice thermal conductivity", "of": {"temperature_K": 600}, "method": {"name": "the phonons' Boltzmann equation with three-phonon, four-phonon and isotope scattering, and wave-like tunnelling between branches, on forces from r²SCAN", "program": "The DFT code, phono3py 4.13 and FourPhonon 1.3, with our own scripts for the force constants", "known_error": "In our test of r²SCAN near 300 K on 7 crystals with such strongly damped phonons, it was typically a factor of 1.4 from the measured value, and mostly too low."}, "notes": ["The conductivity is a mean over directions, for the perfect lattice as it is at 0 K, whether or not that survives to this temperature.", "The force constants were fitted to the forces in 142 randomly displaced supercells, with Born charges found by perturbation theory with r²SCAN.", "The strongest bonds set the cubic forces' share, which says little of a loosely held atom.", "The carriers' medians are weighted by the heat that each mode carries, and that of the free path needn't be the product of the other two. These medians follow whichever modes still carry the heat, so more scattering can raise them.", "Branches are counted from the lowest at each wavevector.", "The phonons' mesh has 125 wavevectors, and a listed mode's share of the heat is that of all its equivalent wavevectors together. The modes nearest Γ also stand for the longer waves that the mesh misses, so their shares, and those of the lowest frequencies, depend on the mesh. The four-phonon rates are sampled at random, so the lifetime and share of a mode that is scattered mostly that way can be far off.", "Tunnelling between branches is in the conductivity, and is left out of the shares of the heat and of the medians.", "An element's sites are numbered in the order in which the structure lists them.", "Wavevectors q are in the reciprocal axes of the conventional cell.", "The remaining notes are on the crystal's structure and ground state.", "The gap of a halide in r²SCAN is typically 25 to 35% too narrow, by our tests."], "caution": "Some of these results are doubtful; see the notes after them.", "values": {"conductivity_W_per_m_K": 1.3, "conductivity_by_axis_W_per_m_K": {"a": 1.3, "b": 1.4, "c": 1.4}, "principal_conductivities_W_per_m_K": [1.2, 1.3, 1.4], "isotopically_pure_conductivity_W_per_m_K": 1.3, "conductivity_in_100_nm_grains_W_per_m_K": 1.2, "frequency_below_which_heat_is_carried_in_100_nm_grains_cm-1": {"50%": 42, "90%": 275}, "percent_of_heat_by_the_lowest_three_branches_in_100_nm_grains": 71, "lattice_thermal_diffusivity_mm2_per_s": 0.44, "isochoric_heat_capacity_MJ_per_m3_K": 3.01, "heat_carriers": {"median_free_path_nm": 9.7, "median_speed_km_per_s": 2.6, "median_lifetime_ps": 3.2, "percent_of_heat_capacity_that_carries_half_the_heat": 0.25}, "frequency_below_which_heat_is_carried_cm-1": {"50%": 40, "90%": 246}, "percent_of_heat_by_frequency_cm-1": {"0 to 50": 66, "50 to 100": 14, "100 to 150": 4, "150 to 200": 3, "200 to 250": 3, "250 to 300": 2, "300 to 350": 2, "over 350": 5}, "percent_of_heat_by_branch": {"1": 27, "2": 29, "3": 20, "4": 2, "5": 0, "6": 0, "7 to 153": 23}, "modes_that_carry_the_most_heat": [{"branch": 3, "at": "q = (0, 1/5, 0)", "equivalent_wavevectors": 2, "frequency_cm-1": 38, "speed_km_per_s": 5.2, "lifetime_ps": 5.7, "percent_of_heat": 5.2}, {"branch": 3, "at": "q = (0, 0, 1/5)", "equivalent_wavevectors": 2, "frequency_cm-1": 36, "speed_km_per_s": 4.9, "lifetime_ps": 5.2, "percent_of_heat": 4.2}, {"branch": 2, "at": "q = (0, 0, 1/5)", "equivalent_wavevectors": 2, "frequency_cm-1": 20, "speed_km_per_s": 2.9, "lifetime_ps": 12, "percent_of_heat": 3.5}, {"branch": 1, "at": "q = (0, 0, 1/5)", "equivalent_wavevectors": 2, "frequency_cm-1": 19, "speed_km_per_s": 2.8, "lifetime_ps": 12, "percent_of_heat": 3.2}, {"branch": 2, "at": "q = (0, 1/5, 0)", "equivalent_wavevectors": 2, "frequency_cm-1": 21, "speed_km_per_s": 3.0, "lifetime_ps": 10, "percent_of_heat": 3.2}, {"branch": 1, "at": "q = (0, 1/5, 0)", "equivalent_wavevectors": 2, "frequency_cm-1": 20, "speed_km_per_s": 2.7, "lifetime_ps": 12, "percent_of_heat": 3.1}, {"branch": 2, "at": "q = (1/5, 0, 0)", "equivalent_wavevectors": 2, "frequency_cm-1": 27, "speed_km_per_s": 2.7, "lifetime_ps": 7.3, "percent_of_heat": 2.3}, {"branch": 2, "at": "q = (1/5, 0, 1/5)", "equivalent_wavevectors": 2, "frequency_cm-1": 32, "speed_km_per_s": 3.0, "lifetime_ps": 5.9, "percent_of_heat": 2.2}], "heat_capacity_weighted_anharmonic_linewidth_percent_of_frequency": 7.8, "cubic_forces_at_classical_thermal_displacements_percent_of_harmonic": 26, "four_phonon_percent_of_heat_carrying_phonons_scattering": 17, "tunnelling_percent_of_conductivity": 64}, "structure": {"cell": {"a": 7.495, "b": 9.895, "c": 10.016, "alpha": 81.48, "beta": 72.27, "gamma": 71.82}, "sites": [["Ba", "2i", 0.212, 0.6358, 0.8444], ["Ba", "2i", 0.3257, 0.3454, 0.5314], ["Ba", "2i", 0.3615, 0.0959, 0.2305], ["Mg", "1a", 0, 0, 0], ["Mg", "2i", 0.1071, 0.7504, 0.5103], ["Mg", "2i", 0.1836, 0.4877, 0.2076], ["Mg", "2i", 0.1905, 0.0043, 0.6848], ["Mg", "2i", 0.2696, 0.2549, 0.8918], ["Mg", "2i", 0.3036, 0.7525, 0.1997], ["F", "2i", 0.0512, 0.371, 0.3601], ["F", "2i", 0.0554, 0.8641, 0.6704], ["F", "2i", 0.0603, 0.8926, 0.174], ["F", "2i", 0.0729, 0.4016, 0.8172], ["F", "2i", 0.1164, 0.1445, 0.0257], ["F", "2i", 0.1424, 0.1367, 0.5258], ["F", "2i", 0.156, 0.6266, 0.3492], ["F", "2i", 0.1999, 0.3719, 0.0569], ["F", "2i", 0.2401, 0.8968, 0.8666], ["F", "2i", 0.2648, 0.8539, 0.3647], ["F", "2i", 0.3072, 0.62, 0.0754], ["F", "2i", 0.3209, 0.1349, 0.7346], ["F", "2i", 0.3283, 0.6127, 0.5662], ["F", "2i", 0.42, 0.3602, 0.245], ["F", "2i", 0.4429, 0.3681, 0.7693], ["F", "2i", 0.4443, 0.882, 0.5967], ["F", "2i", 0.4785, 0.8619, 0.0719]], "relaxed_in": "r²SCAN", "starting_structure": "a measured one from the Crystallography Open Database"}, "ground_state": {"method": "r²SCAN", "program": "dft", "energy_above_hull_meV_per_atom": 2, "magnetic_order": "none"}, "notes_on_the_results": {"notes": ["The direction of the lowest principal value lies 18° from the normal to b and c.", "The conductivity would be 8% higher without four-phonon scattering, and unchanged in the relaxation-time approximation.", "Our own correction for the longest sound waves, which phono3py's mesh samples poorly, gives 8% of the conductivity.", "The grains' walls are taken to scatter every phonon. The conductivity in grains includes 0.84 W/(m K) of tunnelling, which was calculated again with the walls' scattering added to the modes' widths.", "Tunnelling isn't calculated again for the mean values without four-phonon scattering and with one isotope of each element, but is held at 0.84 W/(m K).", "By the fitted force constants, the lowest optical mode at Γ is 60 cm⁻¹, with 84% of its kinetic energy on Ba (51% on Ba2 and 25% on Ba1) and 13% on F; and the lowest mode of the waves that double the cell, at q = (0, 0, 1/2), is 42 cm⁻¹, moving the atoms mostly along a, with 67% of its kinetic energy on Ba (36% on Ba2 and 18% on Ba3) and 24% on F. A mode can be low because its atoms are heavy, so these shares needn't show which atom is held most loosely.", "At 600 K its phonons are strongly damped. Heat then also shifts their frequencies, which is left out, and can change the value by a third or more.", "A separate calculation of its harmonic spectrum, by frozen waves, found no imaginary mode at its own wavevectors."]}, "run_times": {"this_property": ["Drawing of randomly displaced supercells: 16 s on 4 vCPUs (AMD EPYC).", "r²SCAN single point, 13 runs: from 3 s (255 atoms, 1 k-point) to 4 s (255 atoms, 4 k-points) on one H100 GPU, summing to 41 s.", "r²SCAN single point, 72 runs: from 9 s (153 atoms, 1 k-point) to 2.0 min (255 atoms, 4 k-points) on 16 vCPUs, summing to 41 min.", "r²SCAN single point, 61 runs: from 17 s (153 atoms, 1 k-point) to 10 min (255 atoms, 2 k-points) on 4 vCPUs, summing to 1.7 h.", "r²SCAN DFPT permittivity and Born charges with their ground state (51 atoms, 18 k-points, further k-points of its own for the field's response): 62 s on 16 vCPUs (AMD EPYC).", "phono3py and FourPhonon, phonon Boltzmann transport with three-phonon scattering and randomly sampled four-phonon processes, after a fit of force constants to given forces (51 atoms, 125 three-phonon q-points): 1.8 h on 16 vCPUs (Intel Xeon).", "Together these used 47 vCPU-hours and 41 s of an H100."]}}